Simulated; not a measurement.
{"formula": "YAgZn4", "space_group": "P6/mmm", "property": "relaxed structure and formation energy", "method": {"name": "r²SCAN", "program": "dft", "known_error": "On alloys and other crystals with few anions or none in our tests, it missed measured formation enthalpies by 0.05 eV per atom and volumes by 1.5% on average. Its competing phases and elements may have used any of our builds. Put on one zero, their energies agreed within 0.13 meV per atom in nine of ten, but about one magnetic run in fifty ended in another state."}, "notes": ["A learned potential took the relaxation's first steps, and DFT finished it. No distortion of lower symmetry was looked for, except any that an order of spins or orbitals brings, so the crystal may be unstable against one.", "The hull is built from a list of measured and predicted phases of these elements, in the same method. Most of those were relaxed by a learned potential and then loosely by DFT, which in a few left the potential's cell as it was.", "In our tests the cohesive energies of 22 transition metals missed by 0.4 eV per atom on average, and a compound carries its elements' errors in proportion.", "The states at the Fermi level are averaged over about 0.1 eV.", "The formation energy is relative to hcp Y (ferromagnetic in r²SCAN, unlike the real metal; the moments lower that metal by about 40 meV per Y atom), fcc Ag and hcp Zn.", "Our list of phases has no other structure of this formula, so none was compared."], "values": {"formation_energy_eV_per_atom": -0.274, "energy_above_hull_meV_per_atom": 46, "cohesive_energy_eV_per_atom": 2.42, "band_gap_eV": 0.0, "states_at_fermi_level_per_eV_per_atom": 0.42, "unenhanced_sommerfeld_coefficient_mJ_per_K2_per_mol_of_atoms": 0.99, "density_g_per_cm3": 7.23, "volume_Å3_per_atom": 17.55, "magnetic_order": "none", "dimensions_of_bonding": 3, "is_polar": false, "nearest_neighbours_Å": {"Zn–Zn": 2.49, "Ag–Zn": 2.86, "Y–Zn": 3.11}, "neighbours": {"Y": "12 Zn at 3.11 Å and 2 Ag at 3.26 Å", "Ag": "12 Zn at 2.86 Å and 2 Y at 3.26 Å", "Zn": "4 Zn (3 at 2.49 and 1 at 2.79 Å), 3 Ag at 2.86 Å and 3 Y at 3.11 Å"}, "lowest_mixture_of_other_formulas": [{"formula": "YZn5", "space_group": "P6/mmm", "share_of_atoms": 0.412, "formation_energy_eV_per_atom": -0.345, "structure_is_from": "the Materials Project"}, {"formula": "Y2Ag4Zn3", "space_group": "Fmmm", "share_of_atoms": 0.309, "formation_energy_eV_per_atom": -0.333, "structure_is_from": "Alexandria"}, {"formula": "Y2Ag2Zn15", "space_group": "R-3m", "share_of_atoms": 0.279, "formation_energy_eV_per_atom": -0.268, "structure_is_from": "Alexandria"}], "energy_above_that_mixture_meV_per_atom": 46}, "structure": {"cell": {"a": 4.321, "c": 6.511}, "sites": [["Y", "1a", 0, 0, 0], ["Ag", "1b", 0, 0, 0.5], ["Zn", "4h", "1/3", "2/3", 0.2856]], "relaxed_in": "r²SCAN", "before_relaxation": {"source": "a calculated one from the Alexandria database", "space_group": "P6/mmm", "cell": {"a": 4.392, "c": 6.483}, "sites": [["Y", "1a", 0, 0, 0], ["Ag", "1b", 0, 0, 0.5], ["Zn", "4h", "1/3", "2/3", 0.2795]]}}, "notes_on_the_results": {"notes": ["No lower state came from starting with parallel or opposed spins."]}, "run_times": {"relaxation_and_ground_state": ["The learned potential PET-MAD, first guess at the structure, which DFT may not use (6 atoms): 14 s on 4 vCPUs (AMD EPYC).", "r²SCAN single point, 9 runs: from 5 s (6 atoms, 8×8×8 k-mesh, light settings) to 17 s (12 atoms, 192 k-points, spin-polarised, light settings) on 4 vCPUs (AMD EPYC), summing to 87 s.", "r²SCAN single point (12 atoms, 256 k-points, spin-polarised, light settings): 12 s on 16 vCPUs (AMD EPYC).", "r²SCAN relaxation (6 atoms, 486 k-points, 6 steps): 13 s on 4 vCPUs (AMD EPYC).", "r²SCAN relaxation (6 atoms, 1,152 k-points, 5 steps): 10 s on 16 vCPUs (AMD EPYC).", "r²SCAN single point with band energies (6 atoms, 486 k-points, bands at 174 k-points): 12 s on 4 vCPUs (AMD EPYC).", "Together these used 14 vCPU-minutes."]}}